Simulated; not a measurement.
{"formula": "Sc4AuInC2", "space_group": "P-6m2", "property": "plasma frequency and Fermi velocity", "method": {"name": "r²SCAN", "program": "The DFT code and BoltzTraP2 26.3.1", "known_error": "In our tests on 28 metals, its plasma frequencies missed the measured ones by 13% in the median and were mostly too high, most of all in the magnets Fe and FeSn, at 1.7 and 2.6 times the measured."}, "notes": ["BoltzTraP2 interpolated the bands from 700 irreducible k-points. The sums over the Fermi surface are at 300 K, without spin–orbit coupling. The plasma frequency is Drude's, unscreened. All electrons are taken to have one mean free path λ, which isn't calculated. Correlations that make electrons heavier are left out.", "These are the figures of the magnetic order that is given, and can change much with that order."], "caution": "The crystal's structure or ground state is in some doubt; see the notes after the results.", "structure": {"cell": {"a": 3.375, "c": 14.304}, "sites": [["Sc", "2g", 0, 0, 0.3213], ["Sc", "2h", "1/3", "2/3", 0.1517], ["Au", "1a", 0, 0, 0], ["In", "1d", "1/3", "2/3", 0.5], ["C", "2i", "2/3", "1/3", 0.2346]], "relaxed_in": "r²SCAN", "starting_structure": "a calculated one from the Open Quantum Materials Database"}, "values": {"plasma_frequency_eV": 3.36, "rms_fermi_velocity_1e5_m_per_s": 4.83, "resistivity_times_mean_free_path_1e-16_ohm_m2": 23.3, "lowest_plasma_frequency_eV": 0.92, "highest_plasma_frequency_eV": 4.06, "resistivity_times_mean_free_path_along_best_axis_1e-16_ohm_m2": 16.1, "resistivity_times_mean_free_path_along_worst_axis_1e-16_ohm_m2": 207, "spin_polarisation_of_current_percent": -8}, "ground_state": {"method": "r²SCAN", "program": "dft", "energy_above_hull_meV_per_atom": 61, "magnetic_order": "ferromagnetic", "kind_of_order_is_decided_in_this_method": false}, "notes_on_the_results": {"notes": ["The plasma frequency is 4.06 eV in the ab plane and 0.92 along c, with a root mean square of 3.36.", "The resistivity times λ is 16.1 × 10⁻¹⁶ Ω m² in the ab plane and 207 along c, with a harmonic mean of 23.3.", "The mean plasma frequency is 2.28 eV for the majority spin and 2.46 eV for the minority spin, which add in squares. In these sums the two spins have 0.24 and 0.09 states per eV and atom, with root-mean-square velocities of 3.83 and 6.83 × 10⁵ m/s. With one relaxation time, the current's spin polarisation is 8%, in favour of the minority spin.", "The remaining notes are on the crystal's structure and ground state.", "The magnetic order is undecided, since a rougher run with opposed spins, which are slight within the atomic spheres, ended near or below parallel spins and wasn't followed up. DFT often gives a metal weak moments that the real one lacks, so this one's may not be real."]}, "run_times": {"this_property": ["r²SCAN single point with band energies, 7 runs (8 atoms, 900 k-points, spin-polarised): from 17 s (bands at 72 k-points) to 38 s (bands at 700 k-points) on 16 vCPUs, summing to 3.2 min.", "BoltzTraP2, band interpolation and Boltzmann transport, 4 runs (8 atoms): from 5 s (9 bands, 72 irreducible k-points) to 13 s (10 bands, 700 irreducible k-points) on 4 vCPUs (AMD EPYC), summing to 35 s.", "Together these used 54 vCPU-minutes."]}}